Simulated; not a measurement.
{"formula": "LiMg3(PO4)(P2O7)", "space_group": "Pnma", "property": "elastic stiffness", "method": {"name": "r²SCAN, from the stresses under strains of about 1% with the atoms relaxed, at 0 K", "program": "dft", "known_error": "In our tests of r²SCAN on semiconductors and insulators without moments, the bulk modulus was typically 6% from the measured one (167 crystals), and the shear modulus 4%, mostly too high (57)."}, "notes": ["The constants are the independent ones, in Voigt's notation, with x along a and y in the plane of a and b.", "The first three moduli are a polycrystal's, as Hill's means of Reuss's and Voigt's bounds, and they give the sound speeds and the Debye temperature. The hydrostatic bulk modulus is a single crystal's, in the limit of zero pressure. The minimum conductivity is Cahill's estimate of what vibrations alone would carry in the same solid fully disordered, at high temperature, and isn't the crystal's.", "An elastically stable crystal can still have unstable vibrations.", "The remaining notes are on the crystal's structure and ground state.", "The gap in r²SCAN is typically 20 to 30% too narrow, by our tests."], "values": {"bulk_modulus_GPa": 92.7, "shear_modulus_GPa": 56.2, "young_modulus_GPa": 140, "poisson_ratio": 0.25, "elastically_stable": true, "elastic_constants_GPa": {"C11": 152, "C12": 66.8, "C13": 55.0, "C22": 224, "C23": 51.5, "C33": 133, "C44": 52.2, "C55": 55.8, "C66": 66.0}, "density_g_per_cm3": 2.92, "hydrostatic_bulk_modulus_GPa": 90.4, "bulk_modulus_bounds_GPa": [90.4, 95.1], "shear_modulus_bounds_GPa": [55.2, 57.2], "universal_anisotropy_index": 0.23, "bulk_over_shear_modulus": 1.65, "young_moduli_along_x_y_z_GPa": [119, 188, 110], "linear_compressibilities_along_x_y_z_per_TPa": [3.79, 2.16, 5.1], "longitudinal_sound_speed_km_per_s": 7.58, "transverse_sound_speed_km_per_s": 4.39, "mean_sound_speed_km_per_s": 4.87, "debye_temperature_K": 652, "minimum_lattice_thermal_conductivity_W_per_m_K": 1.8}, "structure": {"cell": {"a": 9.057, "b": 10.596, "c": 8.279}, "sites": [["Li", "4c", 0.1882, 0.25, 0.0233], ["Mg", "4a", 0, 0, 0], ["Mg", "8d", 0.0445, 0.0904, 0.3591], ["P", "4c", 0.3507, 0.25, 0.289], ["P", "8d", 0.2124, 0.1087, 0.7136], ["O", "4c", 0.1819, 0.25, 0.3083], ["O", "4c", 0.2607, 0.25, 0.6618], ["O", "4c", 0.391, 0.25, 0.1064], ["O", "8d", 0.076, 0.6319, 0.8563], ["O", "8d", 0.0997, 0.063, 0.5889], ["O", "8d", 0.1508, 0.1156, 0.8827], ["O", "8d", 0.1482, 0.5291, 0.2007]], "relaxed_in": "r²SCAN", "starting_structure": "a measured one from the Crystallography Open Database"}, "ground_state": {"method": "r²SCAN", "program": "dft", "energy_above_hull_meV_per_atom": 0, "magnetic_order": "none"}, "run_times": {"this_property": ["r²SCAN relaxation in a fixed cell for the elastic constants, 7 runs (72 atoms, 36 k-points): from 35 s (4 steps) to 84 s (6 steps) on 16 vCPUs, summing to 6.9 min."]}}